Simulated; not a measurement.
{"formula": "Ta4SiTe4", "space_group": "Pbam", "property": "band gap", "method": {"name": "HSE06, without phonons or spin–orbit coupling, but for the values that name the coupling", "program": "dft", "known_error": "In our tests HSE06 closed several narrow gaps, of up to 0.3 eV, and an optical one of 0.75 eV. A zero can also be false where the real crystal has a lower symmetry."}, "notes": ["The calculation keeps the crystal's symmetry, so it could miss a gap that needs orbitals or charges to order, or atoms to pair.", "The change that spin–orbit coupling makes to the gap is from HSE06 made self-consistent with it.", "A gap that the coupling opens usually lies between inverted bands.", "The remaining notes are on the crystal's structure and ground state.", "The ground state's band edges weren't searched for again with spin–orbit coupling, so its gap with that may be too wide. The ground state's two gaps alone don't show whether spin–orbit coupling has inverted the bands."], "caution": "The crystal's structure or ground state is in some doubt; see the notes after the results.", "structure": {"cell": {"a": 10.658, "b": 18.458, "c": 4.791}, "sites": [["Ta", "4g", 0.0616, 0.1185, 0], ["Ta", "4g", 0.2064, 0.9654, 0], ["Ta", "4h", 0.1024, 0.8915, 0.5], ["Ta", "4h", 0.189, 0.0595, 0.5], ["Si", "4e", 0, 0, 0.25], ["Te", "4g", 0.1715, 0.6028, 0], ["Te", "4g", 0.1761, 0.8127, 0], ["Te", "4h", 0.1037, 0.2059, 0.5], ["Te", "4h", 0.1437, 0.4385, 0.5]], "relaxed_in": "r²SCAN+rVV10", "starting_structure": "a measured one from the Crystallography Open Database"}, "values": {"band_gap_eV": 0.0, "band_gap_with_spin_orbit_eV": 0.2}, "ground_state": {"method": "r²SCAN+rVV10", "program": "dft", "energy_above_hull_meV_per_atom": 0, "band_gap_eV": 0.0, "band_gap_with_spin_orbit_eV": 0.1, "magnetic_order": "none"}, "notes_on_the_results": {"notes": ["The valence and conduction bands overlap, by at least 0.04 eV.", "The remaining notes are on the crystal's structure and ground state.", "The ground state's bands, in r²SCAN+rVV10, touch or overlap only slightly, and that functional can close a real gap."]}, "run_times": {"this_property": ["HSE06 single point with band energies, 2 runs (36 atoms, bands at 5 k-points): 82 s (8 k-points) and 1.8 min (10 k-points) on 32 vCPUs (AMD EPYC).", "HSE06 single point, 2 runs (36 atoms): 4.1 min (8 k-points) and 6.2 min (10 k-points) on 32 vCPUs (AMD EPYC).", "HSE06+SOC single point with band energies, 3 runs (36 atoms, 10 k-points): from 93 min (bands at 2 k-points) to 3.1 h (bands at 9 k-points) on 8 vCPUs (Intel Xeon), summing to 7.1 h.", "Together these used 64 vCPU-hours."]}}